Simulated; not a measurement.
{"molecule": "ZrF4(OMe2)", "what": "The cross section and rate for the ionisation of (dimethyl ether)tetrafluorozirconium by electrons, with its polarisability, in the gas", "formula": "C2H6F4OZr", "ligands": {"OMe2": "dimethyl ether"}, "about": "Each species is calculated as one molecule in vacuum, in its lowest form found. Molecules are chosen to fill series, and some have never been made.", "series": ["The ions of MF4(OMe2), in the gas", "The ions of Zr(OMe2)X4, in the gas", "The ions of ZrF4L (L neutral), in the gas"], "method": {"structure": "The lowest form found of the neutral, a singlet, from starts that the learned potential OrbMol-v2 proposed. It was relaxed in ωB97X-D3(BJ), in PySCF.", "cross_section": "The binary-encounter-Bethe (BEB) model of Kim and Rudd (Phys. Rev. A 50, 3954), a formula with no fitted constant, on the binding and kinetic energies of Hartree–Fock orbitals from PySCF 2.15.1. Those are in def2-TZVP. The level with the largest share (98%) of the orbital that ωB97X-D3(BJ)'s ion lacks is moved to ωB97M-V's vertical ionisation energy, as is any that lies above that, and the others keep Hartree–Fock's energies, which are often too deep. The rates depend strongly on those levels, so they're rougher than the peak. It's the total over all the ions that a collision gives, but leaves out excitation followed by autoionisation. Orbitals of like energies are listed together. Atoms beyond Ne have that basis uncontracted, and SBKJC core potentials, after Huo and Kim (Chem. Phys. Lett. 319, 576). Ionisation from those cores is left out.", "on_G₀W₀'s_levels": "The same sum, on ωB97X-D3(BJ)'s orbitals in that basis, with their binding energies from PySCF's G₀W₀ (density-fitted, by analytic continuation), and with no level moved. Each estimates a band of the photoelectron spectrum, without spin–orbit coupling, though beyond about 20 eV a real band often breaks up into satellites. Levels that DFT puts deeper than 40 eV only keep DFT's energies, and are marked so. A level's make-up is Löwdin's, in the free atoms' orbitals.", "dipole_and_polarisability": "ωB97M-V without its VV10 term, in PySCF, with all electrons in x2c-TZVPPall and diffuse functions. The polarisability is the electronic part alone, from the dipole in small static fields."}, "checks_against_measurements": ["On 1 measured peak cross section of a transition metal's compound, BEB on Hartree–Fock's levels is off by 0.30 Å² (2.0%), but that is too few to judge. BEB on G₀W₀'s levels is off by 9.7%.", "The rates, and the cross sections away from the peak, aren't checked.", "On 23 measured first photoelectron bands of transition metals' compounds (mostly closed shells), G₀W₀ is off by a mean of 0.25 eV (2.6%) and at most 0.7 eV, which passes the limit of 5% that was set beforehand. Their deeper levels aren't checked.", "On 16 measured polarisabilities (of hydrides, halides, three metallocenes and OsO4), ωB97M-V is off by a mean of 0.31 Å³ (3.6%), which passes the limit of 6% that was set beforehand, as do its trends. It had no case like this one, so this counts as unchecked."], "vertical_ionisation_energy_eV": {"ωB97M-V": 11.66, "PBE0-D3(BJ)": 11.44, "r²SCAN-D4": 11.11, "B2GP-PLYP-D3(BJ)": 11.77}, "Hartree–Fock_orbitals_[binding_eV,kinetic_eV,electrons]": [[13.5, 52.2, 2, "moved to the ionisation energy"], [15.1, 47.6, 2], [15.4, 38.0, 2], [16.2, 32.1, 2], [16.6, 82.1, 8], [16.8, 81.6, 4], [17.4, 76.8, 4], [17.6, 74.0, 2], [18.0, 78.4, 6], [18.9, 44.7, 2], [19.6, 40.8, 4], [25.2, 42.2, 2], [27.7, 40.7, 2], [39.0, 72.3, 2], [39.8, 88.4, 6], [41.8, 105.6, 2], [45.1, 59.1, 6], [70.8, 27.8, 2], [307.9, 436.0, 4], [561.5, 794.4, 2], [714.5, 1013.4, 8]], "BEB_cross_section_Å²": {"12 eV": 0.0224, "15 eV": 0.231, "20 eV": 1.83, "30 eV": 6.09, "50 eV": 10.6, "70 eV": 12.5, "100 eV": 13.3, "200 eV": 11.9, "500 eV": 7.71, "1000 eV": 4.87}, "its_peak": {"eV": 106, "Å²": 13.3}, "BEB_rate_coefficient_for_Maxwellian_electrons_m³_per_s": {"kT = 2 eV": {"value": 4.9e-17, "with_the_methods'_highest_and_lowest_ionisation_energies": [4.7e-17, 6.1e-17]}, "kT = 3 eV": {"value": 6.8e-16, "with_the_methods'_highest_and_lowest_ionisation_energies": [6.7e-16, 7.6e-16]}, "kT = 5 eV": {"value": 7.3e-15, "with_the_methods'_highest_and_lowest_ionisation_energies": [7.2e-15, 7.7e-15]}, "kT = 10 eV": {"value": 5.7e-14, "with_the_methods'_highest_and_lowest_ionisation_energies": [5.7e-14, 5.8e-14]}}, "on_G₀W₀'s_levels": {"G₀W₀_levels_[binding_eV,kinetic_eV,electrons,make-up]": [[12.1, 57.1, 2, "63% O 2p, 22% H 1s"], [13.8, 60.9, 2, "32% O 2p, 26% F 2p"], [14.1, 82.3, 4, "92% F 2p"], [14.4, 82.0, 8, "92% F 2p"], [14.8, 54.8, 2, "43% F 2p, 31% C 2p"], [15.2, 70.9, 4, "73% F 2p"], [15.4, 38.8, 2, "47% C 2p, 30% H 1s"], [15.6, 71.2, 4, "74% F 2p"], [15.7, 78.2, 4, "83% F 2p"], [17.7, 44.7, 2, "39% C 2p, 35% O 2p"], [17.9, 37.4, 4, "40% C 2p, 32% O 2p"], [22.7, 43.4, 2, "35% H 1s, 34% C 2s"], [24.8, 42.4, 2, "46% C 2s, 27% H 1s"], [34.1, 86.2, 4, "40% F 2s, 30% O 2s"], [34.8, 102.3, 4, "78% F 2s"], [35.8, 106.6, 2, "89% F 2s"], [39.9, 47.0, 6, "81% Zr 4p"], [62.2, 27.8, 2, "98% Zr 4s", "DFT's"], [281.8, 435.6, 4, "99% C 1s", "DFT's"], [525.0, 793.8, 2, "100% O 1s", "DFT's"], [673.0, 1012.9, 8, "100% F 1s", "DFT's"]], "BEB_cross_section_Å²": {"15 eV": 0.348, "20 eV": 3.1, "30 eV": 8.02, "50 eV": 13.1, "70 eV": 15.1, "100 eV": 15.8, "200 eV": 13.9, "500 eV": 8.87, "1000 eV": 5.57}, "its_peak": {"eV": 100, "Å²": 15.8}, "BEB_rate_coefficient_for_Maxwellian_electrons_m³_per_s": {"kT = 2 eV": 7.6e-17, "kT = 3 eV": 1.1e-15, "kT = 5 eV": 1.1e-14, "kT = 10 eV": 7.6e-14}, "agreement": "Its first level, at 12.09 eV, is 4% above ωB97M-V's vertical ionisation energy. Its peak is 18% above that on Hartree–Fock's levels, and its rate at kT = 3 eV is 58% above theirs."}, "in_ωB97M-V": {"dipole_moment_D": 5.39, "mean_polarisability_Å³": 9.98}, "atoms_in_ωB97X-D3(BJ)_Å": "Zr 0.000 0.000 0.000; F 0.799 0.605 1.641; F -0.215 -1.853 0.413; F -1.824 0.451 -0.405; F 1.178 -0.136 -1.513; C -0.303 2.752 -1.733; O 0.267 2.285 -0.505; C 1.534 2.893 -0.227; H -0.417 3.847 -1.691; H 0.343 2.472 -2.581; H -1.288 2.282 -1.834; H 1.415 3.987 -0.190; H 2.264 2.620 -1.007; H 1.866 2.522 0.750", "run_times": ["ωB97X-D3(BJ) relaxations of a neutral species, with its vibrations, and its single points in four functionals and with spin–orbit coupling, and its ions at that structure, its Hartree–Fock orbitals and its dipole in small fields, in PySCF (14 atoms): 656 s on 8 vCPUs (AMD EPYC).", "ωB97X-D3(BJ) single points of a neutral and its cation, with the neutral's Hartree–Fock orbitals and G0W0 levels, in PySCF (14 atoms): 141 s on 8 vCPUs (AMD EPYC)."]}